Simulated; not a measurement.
{"formula": "Cs2Zn2O3", "space_group": "C2/m", "property": "band gap", "method": {"name": "HSE06, without phonons or spin–orbit coupling, but for the values that name the coupling", "program": "dft", "known_error": "In our tests on 31 oxides and halides of Zn, Cd, Ga, In, Ge, Sn or Sb, HSE06's gap was nearly always narrower than the measured one, by 0.55 eV on average."}, "notes": ["Coordinates of k are in the reciprocal axes of the conventional cell."], "caution": "The crystal's structure or ground state is in some doubt; see the notes after the results.", "structure": {"cell": {"a": 11.292, "b": 3.566, "c": 7.732, "beta": 123.09}, "sites": [["Cs", "4i", 0.4342, 0, 0.6681], ["Zn", "4i", 0.1915, 0, 0.0712], ["O", "2a", 0, 0, 0], ["O", "4i", 0.2099, 0, 0.8183]], "relaxed_in": "r²SCAN", "starting_structure": "a calculated one from the Alexandria database"}, "values": {"band_gap_eV": 3.33, "gap_type": "indirect, but nearly direct", "valence_top_at": "zone-boundary point k = (0, 0, 0.5)", "conduction_bottom_at": "Γ", "least_direct_gap_eV": 3.35, "least_direct_gap_at": "Γ", "band_gap_with_spin_orbit_eV": 3.32}, "ground_state": {"method": "r²SCAN", "program": "dft", "energy_above_hull_meV_per_atom": 21, "band_gap_eV": 2.34, "magnetic_order": "none"}, "notes_on_the_results": {"notes": ["The gap with spin–orbit coupling is HSE06's, less the 0.01 eV that the coupling takes from the gap in r²SCAN on this structure.", "The remaining notes are on the crystal's structure and ground state.", "Learned potentials relaxed some other structures of this formula and put them higher, and DFT didn't calculate them, so one may still be lower."]}, "run_times": {"this_property": ["HSE06 single point with band energies (7 atoms, 81 k-points, bands at 4 k-points): 11 s on 16 vCPUs (AMD EPYC).", "r²SCAN+SOC single point with band energies (7 atoms, 81 k-points, with a search for the band edges over many further k-points): 8 s on 16 vCPUs (AMD EPYC).", "Together these used 5.1 vCPU-minutes.", "Of these, the runs added for a study of the band edges with spin–orbit coupling (methods run: r²SCAN+SOC) used 2.1 vCPU-minutes.", "A calculation may also rest on runs that weren't added for it."]}}